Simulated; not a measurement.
{"formula": "MgZr2Pd3", "space_group": "P4/mmm", "property": "Bader charges", "method": {"name": "r²SCAN, with Bader's analysis of the density", "program": "our DFT code", "known_error": "In our tests on over 100 crystals, our DFT code's and VASP's mean charges of an element differed by 0.01 e in the median, and by about 0.3 e at most, in perchlorates, where our DFT code's match a calculation with all the electrons."}, "notes": ["Sites are numbered by element in the order of the structure's list, and are given only where an element's atoms differ by 0.05 e or more.", "A Bader charge is not an oxidation state: in a salt it's usually smaller, and in an alloy it also counts how the atoms share the space.", "Our own script averages the atoms' charges, and gives any maximum of the density on a bond between two like atoms of a non-metal or metalloid to those atoms.", "Electrons between the atoms, as in an electride, count as an atom's unless the density has a maximum there."], "structure": {"cell": {"a": 3.261, "c": 10.029}, "sites": [["Mg", "1a", 0, 0, 0], ["Zr", "2g", 0, 0, 0.3252], ["Pd", "1d", 0.5, 0.5, 0.5], ["Pd", "2h", 0.5, 0.5, 0.1591]], "relaxed_in": "r²SCAN", "starting_structure": "a calculated one from the Alexandria database"}, "values": {"mean_charges_e": {"Mg": 1.56, "Zr": 1.57, "Pd": -1.57}, "charges_of_unlike_sites_e": {"Pd1": -1.47, "Pd2": -1.62}, "mean_basin_volumes_Å3": {"Mg": 5.9, "Zr": 14.2, "Pd": 24.1}}, "ground_state": {"method": "r²SCAN", "program": "our DFT code", "energy_above_hull_meV_per_atom": 54, "magnetic_order": "none"}, "run_times": {"this_property": ["Our DFT code, r²SCAN single point with Bader charges (6 atoms, 864 k-points): 36 s on 4 vCPUs (Intel Xeon)."]}}